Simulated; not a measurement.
{"formula": "La3IrAu2", "space_group": "C2/m", "property": "electric field gradients and quadrupole couplings", "method": {"name": "r²SCAN", "program": "dft", "known_error": "These runs use's own PAW data, which differ from the ground state's."}, "notes": ["The gradients are for atoms at rest. Vzz is the tensor's principal value of largest size. A coupling is the size of eQVzz/h, for the isotope's tabulated quadrupole moment Q (Stone, IAEA, INDC(NDS)-0833, 2021). A site's number counts its element's sites in the structure's order.", "Spin–orbit coupling is left out, which can move the gradients at and beside Ir and Au. In our tests it moved some heavy elements' by next to nothing, and Bi's in Bi₂Se₃ by over half."], "caution": "Some of these results are doubtful; see the notes after them.", "structure": {"cell": {"a": 7.486, "b": 12.859, "c": 7.542, "beta": 108.9}, "sites": [["La", "4i", 0.2831, 0, 0.7806], ["La", "8j", 0.2439, 0.3221, 0.7666], ["Ir", "4g", 0, 0.3309, 0], ["Au", "2a", 0, 0, 0], ["Au", "2d", 0, 0.5, 0.5], ["Au", "4h", 0, 0.1524, 0.5]], "relaxed_in": "r²SCAN", "starting_structure": "a calculated one from the Alexandria database"}, "values": {"sites": {"La1": {"Vzz_1e21_V_per_m2": 0.62, "asymmetry": 0.86, "isotope": "139La", "quadrupole_coupling_size_MHz": 3.09, "highest_NQR_line_MHz": 0.611}, "La2": {"Vzz_1e21_V_per_m2": 0.81, "asymmetry": 0.43, "isotope": "139La", "quadrupole_coupling_size_MHz": 4.05, "highest_NQR_line_MHz": 0.852}, "Ir": {"Vzz_1e21_V_per_m2": -6.18, "asymmetry": 0.13, "isotope": "191Ir", "quadrupole_coupling_size_MHz": 122, "highest_NQR_line_MHz": 61.2}, "Au1": {"Vzz_1e21_V_per_m2": 2.65, "asymmetry": 0.55, "Vzz_axis": "at 20° to its shortest bond (to La)", "isotope": "197Au", "quadrupole_coupling_size_MHz": 35.0, "highest_NQR_line_MHz": 18.4}, "Au2": {"Vzz_1e21_V_per_m2": 7.85, "asymmetry": 0.52, "Vzz_axis": "towards a neighbouring La", "isotope": "197Au", "quadrupole_coupling_size_MHz": 104, "highest_NQR_line_MHz": 54.2}, "Au3": {"Vzz_1e21_V_per_m2": 5.65, "asymmetry": 0.26, "Vzz_axis": "at 46° to its shortest bond (to La)", "isotope": "197Au", "quadrupole_coupling_size_MHz": 74.8, "highest_NQR_line_MHz": 37.8}}}, "ground_state": {"method": "r²SCAN", "program": "dft", "energy_above_hull_meV_per_atom": 33, "magnetic_order": "none"}, "notes_on_the_results": {"notes": ["By Löwdin's projections in the DFT code, Au1's d orbitals hold 9.62 electrons, and dxy + dx²−y² − (dxz + dyz)/2 − dz² is +0.02, with z along the axis of Vzz; Au2's d orbitals hold 9.63 electrons, and dxy + dx²−y² − (dxz + dyz)/2 − dz² is +0.02, with z along the axis of Vzz; Au3's d orbitals hold 9.63 electrons, and dxy + dx²−y² − (dxz + dyz)/2 − dz² is +0.02, with z along the axis of Vzz. These counts move charge from anions to cations, so they compare only between sites with like neighbours, and to about 0.03 electron. A positive imbalance makes Vzz more positive, but uneven p orbitals, which aren't counted, often outweigh it.", "The gradient at Au1, Au2 and Au3 is less sure than the known error says. Those of linear gold(I) were 11 to 38% too small, and those of square-planar gold(III) up to 1.9 mm/s off, most of all where the measured one is near zero.", "The gradient at Ir is less sure than the known error says.", "At La1, La2 and Ir, a coarser mesh of k-points may change the gradient by up to a quarter, or by 0.04 × 10²¹ V/m² where it is small.", "Where the asymmetry is near 1, Vzz's sign and axis say little."]}, "run_times": {"this_property": ["r²SCAN single point with electric field gradients (12 atoms, 576 k-points): 51 s on 16 vCPUs (Intel Xeon).", "r²SCAN single point with electric field gradients on a coarser k-mesh as a check (12 atoms, 256 k-points): 60 s on 4 vCPUs (Intel Xeon).", "r²SCAN single point (12 atoms, 256 k-points): 27 s on 16 vCPUs (AMD EPYC).", "Together these used 25 vCPU-minutes."]}}